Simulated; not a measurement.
{"formula": "KVOF3", "space_group": "C2/m", "property": "a calculation that gave no result", "of": {"calculation": "magnetocrystalline anisotropy", "settings": {"functional": "r2SCAN", "self-consistent": false}}, "method": {"name": "magnetocrystalline anisotropy, for the crystal as relaxed in r²SCAN+U (U = 1 eV on V)", "program": "dft"}, "notes": ["The remaining notes are on the crystal's structure and ground state.", "In our tests on five chlorides and bromides, the gap in r²SCAN with a U was up to 1.5 eV too narrow. We have tested no fluoride, whose gap may be several eV too narrow.", "r²SCAN+U can choose the wrong magnetic order, or give one to a crystal that really has none.", "A U can give moments to a compound with one d electron that really has none, as it does the metal SrVO₃, and VO₂, whose ions really pair."], "structure": {"cell": {"a": 13.553, "b": 7.533, "c": 7.187, "beta": 104.49}, "sites": [["K", "4i", 0.11, 0, 0.2639], ["K", "4i", 0.3538, 0, 0.6419], ["V", "8j", 0.1446, 0.254, 0.817], ["O", "8j", 0.0248, 0.2882, 0.7767], ["F", "4i", 0.1401, 0, 0.8805], ["F", "4i", 0.3126, 0, 0.2283], ["F", "8j", 0.1671, 0.1977, 0.5777], ["F", "8j", 0.1895, 0.287, 0.095]], "relaxed_in": "r²SCAN+U (U = 1 eV on V)", "starting_structure": "a calculated one from the Materials Project"}, "ground_state": {"method": "r²SCAN+U", "program": "dft", "energy_above_hull_meV_per_atom": 0, "magnetic_order": "antiferromagnetic"}, "notes_on_the_results": {"notes": ["The anisotropy is not settled, since second variation couldn't be solved, and self-consistent runs alone aren't made for an order of so low a symmetry. The finest k-mesh has 30 points, with a smearing of 0.05 eV."]}, "run_times": {"this_calculation": ["r²SCAN single point with force-theorem magnetic anisotropy, stopped by an error (24 atoms, 30 k-points, spin-polarised): 45 s on 16 vCPUs (AMD EPYC).", "r²SCAN single point (24 atoms, 30 k-points, spin-polarised): 25 s on 16 vCPUs (AMD EPYC).", "pymatgen, Ewald sums of magnetic dipoles: 1 s on 4 vCPUs (AMD EPYC).", "Together these used 19 vCPU-minutes."]}}